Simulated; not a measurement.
{"formula": "MnSbPoO6", "space_group": "Cc", "property": "effective masses", "method": {"name": "r²SCAN+U without spin–orbit coupling or phonons, as the bare bands' conductivity masses, averaged over each edge's carriers at 300 K", "program": "The DFT code and BoltzTraP2 26.3.1", "known_error": "We have no test on magnets, whose masses depend strongly on the functional and the U."}, "notes": ["A carrier's mass is the harmonic mean over directions.", "The distance to the next band is the least at one k-point, among the states within 0.1 eV of the edge.", "A density-of-states mass is that of one band with both spins which would hold as many carriers.", "Spin–orbit coupling on its heavy atoms can change the masses markedly.", "The moments are held in their order, which a real crystal may have lost at 300 K. Another order, even of nearly the same energy, can halve or double a heavy mass.", "These masses can depend strongly on the U, and with the same U two codes differed by a quarter in one of our tests. Real carriers in such a crystal may hop as small polarons, which are left out.", "Coordinates of k are in the reciprocal axes of the conventional cell.", "The remaining notes are on the crystal's structure and ground state.", "Nearly all the compounds of Po from which the hull is built are copies of like elements' compounds, so a missing competing phase is likelier than usual.", "Without spin–orbit coupling, the gap in r²SCAN+U of a compound of Pb, Bi or Po can be far wider than the real one, as it is in PbTe and Bi₂Te₃.", "With spin–orbit coupling a gap in r²SCAN+U is usually too narrow, so it needn't be nearer the real one than the gap without.", "r²SCAN+U can choose the wrong magnetic order, or give one to a crystal that really has none.", "With a U, an order of the d orbitals can distort a crystal far more than it really does."], "caution": "Some of these results are doubtful; see the notes after them.", "structure": {"cell": {"a": 5.169, "b": 9.152, "c": 9.561, "beta": 91.11}, "sites": [["Mn", "4a", 0, 0.1642, 0], ["Sb", "4a", 0.0003, 0.1666, 0.5002], ["Po", "4a", 0.483, 0.0038, 0.2502], ["O", "4a", 0.1479, 0.0134, 0.3757], ["O", "4a", 0.1709, 0.3126, 0.8926], ["O", "4a", 0.1756, 0.321, 0.3927], ["O", "4a", 0.311, 0.1671, 0.6237], ["O", "4a", 0.3209, 0.1785, 0.1143], ["O", "4a", 0.3614, 0.4973, 0.6025]], "relaxed_in": "r²SCAN+U (U = 1.7 eV on Mn)", "starting_structure": "a guess, made by putting other elements into another crystal's structure, with its cell estimated from like compounds, by learned potentials and a fit to DFT's volumes"}, "values": {"electron_mass_mₑ": 2.0, "electron_masses_by_direction_mₑ": {"at 16° from [101]": 0.97, "along b": 2.7, "at 17° from [10−1]": 7.4}, "electron_density_of_states_mass_mₑ": 2.5, "effective_density_of_conduction_states_at_300_K_per_cm3": 9.8e+19, "conduction_bottom_at": "near k = (0, 0.67, 0)", "distance_to_the_next_conduction_band_of_its_spin_eV": 0.25, "distance_to_the_conduction_bottom_of_the_other_spin_eV": 0.96, "hole_mass_mₑ": 2.8, "hole_masses_by_direction_mₑ": {"at 8° from [10−1]": 1.9, "along b": 3.4, "at 25° from [101]": 3.9}, "hole_density_of_states_mass_mₑ": 4.0, "effective_density_of_valence_states_at_300_K_per_cm3": 2e+20, "valence_top_at": "near k = (0.26, 0.56, −0.4)", "distance_to_the_next_valence_band_of_its_spin_eV": 0.08, "distance_to_the_valence_top_of_the_other_spin_eV": 0.8}, "ground_state": {"method": "r²SCAN+U", "program": "dft", "energy_above_hull_meV_per_atom": 25, "magnetic_order": "ferromagnetic"}, "notes_on_the_results": {"notes": ["HSE06 puts the conduction bottom at zone-boundary point k = (0, 1, 0), so the electrons' masses may differ from these.", "The gap of these bands, 1.32 eV, is well under HSE06's, 2.56, but HSE06 can overstate the gaps of such compounds, so either may be the nearer.", "The remaining notes are on the crystal's structure and ground state.", "The crystal's relaxation began in space group P-31c with 18 atoms in the primitive cell, and didn't keep that symmetry."]}, "run_times": {"this_property": ["r²SCAN+U single point with band energies, 6 runs (18 atoms, 160 k-points, spin-polarised): from 62 s (bands at 2 k-points) to 4.8 min (bands at 266 k-points) on 16 vCPUs, summing to 16 min.", "BoltzTraP2, band interpolation and Boltzmann transport (18 atoms, 4 bands, 582 irreducible k-points): 5 s on 4 vCPUs (AMD EPYC).", "Together these used 4.2 vCPU-hours."]}}